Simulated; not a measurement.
{"formula": "Ni2CuSb", "space_group": "I4/mmm", "property": "relaxed structure and formation energy", "method": {"name": "r²SCAN", "program": "dft", "known_error": "On compounds other than oxides and halides in our tests, it missed measured formation enthalpies by 0.06 eV per atom and volumes by 1.6% on average. Its competing phases and elements may have used any of our builds. Put on one zero, their energies agreed within 0.13 meV per atom in nine of ten, but about one magnetic run in fifty ended in another state."}, "notes": ["A learned potential took the relaxation's first steps, and DFT finished it. No distortion of lower symmetry was looked for, except any that an order of spins or orbitals brings, so the crystal may be unstable against one.", "The values with spin–orbit coupling rest on a further run, with no atom moved. All the others leave it out.", "The hull is built from a list of measured and predicted phases of these elements, in the same method. Most of those were relaxed by a learned potential and then loosely by DFT, which in a few left the potential's cell as it was.", "In our tests the cohesive energies of 22 transition metals missed by 0.4 eV per atom on average, and a compound carries its elements' errors in proportion.", "The states at the Fermi level are averaged over about 0.1 eV.", "The formation energy is relative to ferromagnetic fcc Ni, fcc Cu and rhombohedral Sb.", "Our list of phases has no other structure of this formula, so none was compared."], "structure": {"cell": {"a": 4.203, "c": 5.886}, "sites": [["Ni", "4d", 0, 0.5, 0.25], ["Cu", "2a", 0, 0, 0], ["Sb", "2b", 0, 0, 0.5]], "relaxed_in": "r²SCAN", "before_relaxation": {"source": "a calculated one from the Alexandria database", "space_group": "I4/mmm", "cell": {"a": 4.028, "c": 6.623}, "sites": [["Ni", "4d", 0, 0.5, 0.25], ["Cu", "2a", 0, 0, 0], ["Sb", "2b", 0, 0, 0.5]]}}, "values": {"formation_energy_eV_per_atom": -0.061, "energy_above_hull_meV_per_atom": 67, "cohesive_energy_eV_per_atom": 4.0, "band_gap_eV": 0.0, "states_at_fermi_level_per_eV_per_atom": 0.47, "unenhanced_sommerfeld_coefficient_mJ_per_K2_per_mol_of_atoms": 1.1, "density_g_per_cm3": 9.67, "volume_Å3_per_atom": 13.0, "magnetic_order": "none", "formation_energy_with_spin_orbit_eV_per_atom": -0.056, "band_gap_with_spin_orbit_eV": 0.0, "states_at_fermi_level_with_spin_orbit_per_eV_per_atom": 0.47, "dimensions_of_bonding": 3, "is_polar": false, "nearest_neighbours_Å": {"Ni–Cu": 2.57, "Ni–Sb": 2.57}, "neighbours": {"Ni": "4 Cu at 2.57 Å, 4 Sb at 2.57 Å and 6 Ni (2 at 2.94 and 4 at 2.97 Å)", "Cu": "8 Ni at 2.57 Å and 6 Sb (2 at 2.94 and 4 at 2.97 Å)", "Sb": "8 Ni at 2.57 Å and 6 Cu (2 at 2.94 and 4 at 2.97 Å)"}, "lowest_mixture_of_other_formulas": [{"formula": "NiSb", "space_group": "P6_3/mmc", "share_of_atoms": 0.5, "formation_energy_eV_per_atom": -0.255, "structure_is_from": "the Materials Project"}, {"formula": "Cu", "share_of_atoms": 0.25}, {"formula": "Ni", "share_of_atoms": 0.25}], "energy_above_that_mixture_meV_per_atom": 67}, "notes_on_the_results": {"notes": ["The crystal's structure is within 0.1 Å of space group Fm-3m.", "No lower state came from starting with parallel or opposed spins."]}, "run_times": {"relaxation_and_ground_state": ["The learned potential PET-OMat, first guess at the structure, which DFT may not use (4 atoms): 10 s on 4 vCPUs (AMD EPYC).", "r²SCAN single point, 10 runs: from 6 s (4 atoms, 200 k-points, spin-polarised) to 28 s (8 atoms, 300 k-points, spin-polarised, light settings) on 4 vCPUs (Intel Xeon), summing to 2.0 min.", "r²SCAN relaxation (4 atoms, 9×9×9 k-mesh, 7 steps): 11 s on 4 vCPUs (Intel Xeon).", "r²SCAN relaxation (4 atoms, 4,000 k-points, 10 steps): 18 s on 16 vCPUs (AMD EPYC).", "r²SCAN single point with band energies (4 atoms, 10×10×10 k-mesh, bands at 349 k-points): 14 s on 4 vCPUs (Intel Xeon).", "r²SCAN single point with density of states (4 atoms, 14×14×14 k-mesh): 14 s on 4 vCPUs (Intel Xeon).", "r²SCAN+SOC single point with density of states (4 atoms, 14×14×14 k-mesh): 12 s on 16 vCPUs (AMD EPYC).", "Together these used 19 vCPU-minutes."]}}